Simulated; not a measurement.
{"material": "amorphous Si₉₅Y₅ oxynitride with 81% N", "family": "silicate glasses and oxynitrides", "design": {"base": "Si", "second": "Y", "second_percent": 5, "third": null, "third_percent": 0, "fourth": null, "fourth_percent": 0, "nitrogen": 81}, "nominal_atomic_percent": {"N": 47.33, "O": 11.1, "Si": 39.49, "Y": 2.08}, "method": "One cell of this glass, which learned potentials quenched from the melt and DFT then relaxed. One cell's values scatter about the glass's. Springs kept the hot anions from pairing. So fast a quench leaves more disorder than a real glass has, and the composition may really crystallise or unmix. VASP then calculated the cells in r²SCAN+rVV10 at one k-point, without spin. A cell counts as relaxed if no force is over 0.15 eV/Å. A learned potential proposes how the ions follow a strain or a field, and directions in which it slides are pinned. That can leave one cell's modulus a fifth too high. The moduli are Voigt's averages, an upper bound. Neighbours are counted within 1.32 times the cation's usual distance to its three nearest anions, and their means are over the cations. The mean bond length averages each kind of bond's median. The formation energy is from the elements' crystals and molecules, whose runs had their own cutoff and k-meshes, with no correction. The electrons' responses are plain r²SCAN's. The spectrum is of independent electrons on a finer mesh, with the empty bands raised by HSE06's shift. Tauc's line is fitted where α is 30,000 to 200,000 per cm, and no gap is given where it ends well below the cells' lowest transitions. The index is at 633 nm, from ε∞ in a finite field, with that spectrum's dispersion.", "check_against_measurements": {"summary": "Against measurements on dense films and bulk glasses of oxides and oxynitrides, this method's mean error, and its root-mean-square error in a change, were: density 1% low and 5% (45 cases); Young's modulus 18% low and 21% (29 cases); index 1% high and 3% (34 cases); dielectric constant κ 3% low and 37% (76 cases); Tauc gap 13% low and 23% (31 cases, and 1 with no value). Over amorphous materials of all sorts, they were 1% high and 2% for 50 bond lengths, and 1% high and 13% for 53 coordination numbers. No formation energy or thermal conductivity was compared.", "properties": {"density": {"bar": "met", "least_change_taken_as_resolved": "12%"}, "Young's modulus": {"bar": "missed, with an error in a change of 21% (23% among films), against a bar of 11% and 64% for predicting no change", "least_change_taken_as_resolved": "26%"}, "refractive index": {"bar": "missed, with an error in a change of 4.1% among films, against a bar of 3.5% and 19% for predicting no change", "least_change_taken_as_resolved": "7%"}, "dielectric constant κ": {"bar": "missed, with an error in a change of 37% (45% among films), against a bar of 15% and 90% for predicting no change", "least_change_taken_as_resolved": "45%"}, "Tauc gap": {"bar": "missed, with an error in a change of 23%, against a bar of 9% and 39% for predicting no change", "least_change_taken_as_resolved": "26%"}, "mean bond length": {"bar": "missed, with an error in a change of 2.7% among films, against a bar of 2% and 22% for predicting no change", "least_change_taken_as_resolved": "4%"}, "mean coordination number": {"bar": "missed, with an error in a change of 13% (15% among films), against a bar of 10% and 69% for predicting no change", "least_change_taken_as_resolved": "17%"}}}, "atoms_in_the_cell": {"N": 48, "O": 11, "Si": 40, "Y": 2}, "density_g_per_cm3": 3.116, "youngs_modulus_gpa": 233.618, "mean_coordination": 4.095, "mean_bond_length_angstrom": 1.763, "formation_energy_ev_per_atom": -1.416, "static_dielectric_constant": 8.425, "refractive_index": 1.971, "tauc_gap_ev": 4.252, "bulk_modulus_gpa": 166.391, "shear_modulus_gpa": 92.267, "electronic_dielectric_constant": 3.781, "hse06_gap_between_levels_at_gamma_ev": 4.518, "failures": [], "structure_from_the_learned_potential": {"cubic_cell_side_angstrom": 10.463, "positions_angstrom": {"N": [[0.843, 5.133, 1.84], [0.151, 9.676, 10.137], [0.739, 9.351, 2.515], [0.635, 3.247, 6.777], [5.212, 5.161, 3.864], [3.492, 8.262, 6.975], [10.218, 5.182, 9.542], [2.451, 4.029, 10.357], [8.823, 2.927, 8.352], [6.846, 10.247, 6.758], [6.927, 1.429, 1.824], [7.011, 4.848, 8.344], [3.305, 3.065, 6.676], [0.926, 1.44, 4.503], [6.048, 2.489, 7.206], [6.392, 2.837, 9.916], [4.263, 0.559, 6.392], [3.849, 5.709, 1.515], [5.626, 8.657, 8.878], [2.034, 5.26, 7.87], [5.777, 8.081, 1.22], [6.5, 1.641, 4.597], [1.01, 7.294, 0.427], [9.988, 6.109, 6.639], [9.668, 0.796, 6.693], [2.965, 1.503, 8.973], [0.596, 7.659, 8.211], [1.364, 7.057, 3.497], [10.418, 4.463, 4.26], [5.005, 0.325, 0.159], [8.854, 3.124, 5.545], [6.103, 7.252, 6.619], [3.123, 8.493, 1.826], [4.862, 7.851, 3.52], [2.68, 4.048, 3.022], [4.633, 2.895, 1.763], [7.579, 4.227, 3.086], [2.094, 1.028, 0.86], [4.542, 4.355, 8.867], [8.517, 8.596, 7.455], [2.808, 9.177, 9.505], [7.655, 5.387, 5.488], [4.603, 0.248, 3.156], [0.188, 8.996, 5.543], [9.514, 0.763, 1.05], [8.797, 3.421, 0.749], [9.027, 2.079, 3.308], [2.689, 9.329, 4.539]], "O": [[1.917, 0.276, 6.74], [2.212, 5.21, 5.261], [8.902, 6.07, 1.267], [5.181, 4.947, 6.418], [7.35, 6.922, 3.303], [0.42, 2.455, 9.728], [6.548, 5.191, 0.682], [3.601, 6.723, 9.381], [7.058, 9.599, 3.304], [7.645, 9.4, 0.21], [8.391, 0.442, 8.899]], "Si": [[7.965, 4.742, 1.473], [7.158, 3.048, 8.398], [1.35, 5.254, 3.637], [6.025, 9.276, 10.452], [9.324, 4.917, 5.546], [3.115, 5.156, 9.164], [9.667, 2.5, 6.966], [3.224, 9.657, 6.152], [0.465, 5.927, 8.122], [8.442, 10.312, 7.384], [1.531, 7.897, 1.935], [1.97, 4.166, 6.547], [6.011, 4.538, 9.751], [1.978, 2.395, 10.074], [5.915, 1.086, 6.195], [8.572, 1.953, 1.698], [7.735, 2.799, 4.162], [4.351, 7.295, 1.801], [3.072, 1.48, 7.268], [9.965, 7.89, 6.863], [6.844, 5.491, 3.963], [6.668, 8.588, 7.407], [6.445, 8.172, 2.843], [6.647, 5.696, 6.861], [10.237, 2.712, 4.329], [6.259, 0.59, 3.202], [5.664, 1.939, 0.755], [0.576, 0.021, 1.185], [3.942, 8.163, 8.614], [8.981, 10.223, 10.24], [4.776, 3.661, 7.312], [1.171, 8.463, 9.583], [3.847, 9.236, 3.254], [2.395, 4.724, 1.417], [3.329, 0.228, 10.147], [9.673, 3.54, 9.72], [0.498, 0.302, 5.724], [1.108, 8.651, 4.142], [10.415, 5.939, 0.65], [4.431, 4.376, 2.623]], "Y": [[4.106, 6.651, 5.381], [2.921, 1.743, 3.045]]}}, "structure_relaxed_by_dft": {"cubic_cell_side_angstrom": 10.463, "positions_angstrom": {"N": [[0.836, 5.125, 1.84], [0.156, 9.675, 10.139], [0.738, 9.343, 2.514], [0.653, 3.227, 6.783], [5.211, 5.157, 3.876], [3.482, 8.266, 6.971], [10.219, 5.176, 9.542], [2.445, 4.026, 10.356], [8.823, 2.928, 8.351], [6.837, 10.251, 6.768], [6.93, 1.42, 1.827], [7.008, 4.849, 8.35], [3.314, 3.071, 6.661], [0.938, 1.454, 4.5], [6.051, 2.49, 7.199], [6.393, 2.835, 9.92], [4.253, 0.566, 6.381], [3.849, 5.71, 1.517], [5.618, 8.665, 8.878], [2.038, 5.261, 7.868], [5.79, 8.078, 1.215], [6.51, 1.63, 4.6], [1.008, 7.288, 0.424], [9.984, 6.105, 6.645], [9.659, 0.798, 6.671], [2.968, 1.505, 8.97], [0.593, 7.656, 8.215], [1.355, 7.053, 3.488], [10.425, 4.469, 4.275], [5.006, 0.325, 0.158], [8.854, 3.136, 5.552], [6.091, 7.262, 6.626], [3.126, 8.497, 1.815], [4.861, 7.846, 3.514], [2.678, 4.054, 3.022], [4.638, 2.895, 1.768], [7.582, 4.228, 3.093], [2.096, 1.027, 0.855], [4.542, 4.355, 8.869], [8.515, 8.596, 7.447], [2.802, 9.178, 9.504], [7.648, 5.389, 5.493], [4.61, 0.244, 3.16], [0.191, 8.994, 5.547], [9.523, 0.77, 1.051], [8.796, 3.416, 0.757], [9.028, 2.079, 3.317], [2.68, 9.337, 4.53]], "O": [[1.908, 0.282, 6.736], [2.214, 5.214, 5.26], [8.897, 6.074, 1.263], [5.182, 4.958, 6.425], [7.349, 6.917, 3.302], [0.42, 2.449, 9.72], [6.54, 5.187, 0.69], [3.591, 6.728, 9.377], [7.063, 9.589, 3.316], [7.653, 9.412, 0.207], [8.408, 0.443, 8.892]], "Si": [[7.961, 4.743, 1.478], [7.159, 3.04, 8.399], [1.346, 5.253, 3.63], [6.029, 9.278, 10.453], [9.316, 4.927, 5.539], [3.118, 5.153, 9.168], [9.673, 2.502, 6.97], [3.219, 9.661, 6.142], [0.466, 5.923, 8.124], [8.443, 10.311, 7.374], [1.537, 7.894, 1.926], [1.973, 4.169, 6.546], [6.01, 4.534, 9.755], [1.978, 2.394, 10.071], [5.912, 1.089, 6.192], [8.571, 1.949, 1.707], [7.731, 2.801, 4.166], [4.356, 7.297, 1.786], [3.068, 1.492, 7.263], [9.967, 7.889, 6.867], [6.842, 5.488, 3.968], [6.666, 8.595, 7.416], [6.445, 8.167, 2.842], [6.647, 5.708, 6.87], [10.237, 2.715, 4.336], [6.268, 0.584, 3.203], [5.669, 1.935, 0.757], [0.58, 0.022, 1.189], [3.939, 8.17, 8.613], [8.992, 10.228, 10.239], [4.78, 3.664, 7.309], [1.174, 8.461, 9.583], [3.846, 9.231, 3.252], [2.393, 4.726, 1.414], [3.33, 0.225, 10.143], [9.67, 3.533, 9.725], [0.494, 0.308, 5.71], [1.095, 8.648, 4.136], [10.409, 5.936, 0.647], [4.434, 4.379, 2.629]], "Y": [[4.089, 6.642, 5.396], [2.937, 1.744, 3.059]]}}, "run_times": ["melt and quench on the learned potential PET-MAD-S 1.6 (with VASP's single points, to correct its pressure), 6 runs (99 to 101 atoms): 6,646 to 6,869 s each on 4 vCPUs (AMD EPYC).", "r²SCAN+rVV10 relaxation in VASP, 6 runs (99 to 101 atoms): 277 to 424 s each on 16 vCPUs (AMD EPYC, Intel Xeon).", "r²SCAN response to a field in VASP, 4 runs (99 to 101 atoms): 569 to 1,382 s each on 16 vCPUs (AMD EPYC, Intel Xeon).", "r²SCAN+rVV10 force constants in VASP, 4 runs (99 to 101 atoms): 339 to 445 s each on 16 vCPUs (AMD EPYC, Intel Xeon).", "r²SCAN+rVV10 elastic constants in VASP, 6 runs (99 to 101 atoms): 504 to 867 s each on 16 vCPUs (AMD EPYC, Intel Xeon).", "HSE06 levels in VASP, 4 runs (99 to 101 atoms): 116 to 256 s each on 16 vCPUs (Intel Xeon).", "r²SCAN optical spectrum in VASP, 4 runs (99 to 101 atoms): 300 to 907 s each on 16 vCPUs (AMD EPYC, Intel Xeon)."]}